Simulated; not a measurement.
{"series": "Films of MgB2 (space group P6/mmm) with diffuse faces", "what_changes": "the face and the current's direction", "about": "These values are gathered from the members' own records, and the series may have further members that aren't given here. A pair of members is compared in the methods that have both. The methods disagree on it if two put it in opposite orders, each by more than any stated margin, and it's otherwise too close to tell if one is within that margin. Signs are counted likewise. A percentage is null where the mean size is within the margin. Agreement between methods doesn't show that they're right.", "quantities": [{"quantity": "the resistivity at 10 nm and 295 K, in µΩ cm", "methods_and_checks": ["Plane-wave PAW DFT, on perfect crystals, each at its functional's own 0 K lattice. Each film or square line is a flawless single crystal at 295 K, with the bulk's bands, and with walls that are assumed to scatter every electron diffusely. Grain boundaries, liners, surface states and confinement are left out, so the narrowest widths only show that model's limit. It's solved in the relaxation-time approximation, in which each state takes the transport time of the nearest patch of the Fermi surface in the bulk's full Boltzmann solution for scattering by phonons. A mean is over 192 evenly spread orientations, as for long grains in series. This model passed its lab check on elemental metals' films. With diffuse faces the main method differed from 16 measured rises in resistivity of thin single-crystal films, of 6 elemental metals and nearly all from one laboratory, by 39% on average (12 too low), where our limit for passing is 50%, and gave about half of the one magnet's. It differed from 12 less certain values by a factor of 1.5 on average. An earlier study of this model missed a stricter limit on more films. Lines are unchecked. No compound has a firm check. The indices count a conventional cell whose a, b and c are 3.07, 3.07 and 3.51 Å. In PBEsol the program warned that its phonons hadn't converged with their meshes."], "members": [{"member": "(0001), with the current along [11-20]", "r²SCAN": 11.4, "PBEsol": 10.5, "RPBE": 11.7}, {"member": "(0001), with the current at right angles to [11-20]", "r²SCAN": 11.4, "PBEsol": 10.5, "RPBE": 11.7}, {"member": "(10-10), with the current along [-12-10]", "r²SCAN": 10.9, "PBEsol": 10.2, "RPBE": 11.3}, {"member": "(10-10), with the current at right angles to [-12-10]", "r²SCAN": 11.4, "PBEsol": 10.3, "RPBE": 11.7}, {"member": "(11-20), with the current along [0001]", "r²SCAN": 11.6, "PBEsol": 10.5, "RPBE": 11.9}, {"member": "(11-20), with the current at right angles to [0001]", "r²SCAN": 10.3, "PBEsol": 9.39, "RPBE": 10.5}, {"member": "(10-11), with the current along [-12-10]", "r²SCAN": 11.3, "PBEsol": 10.4, "RPBE": 11.6}, {"member": "(10-11), with the current at right angles to [-12-10]", "r²SCAN": 10.4, "PBEsol": 9.45, "RPBE": 10.7}], "agreement": {"margin": 0.1, "all methods": {"on_each_member's_sign": {"agree": 8, "disagree": 0}, "on_each_pair's_order": {"agree": 17, "disagree": 0, "too_close_to_tell": 11}}, "PBEsol against r²SCAN": {"on_each_member's_sign": {"agree": 8, "disagree": 0}, "on_each_pair's_order": {"agree": 17, "disagree": 0, "too_close_to_tell": 11}, "mean_difference": -0.933, "mean_absolute_difference_as_percent_of_the_mean_size": 8.4, "mean_absolute_difference_in_changes_between_members_as_percent_of_their_mean_size": 25.2}, "RPBE against r²SCAN": {"on_each_member's_sign": {"agree": 8, "disagree": 0}, "on_each_pair's_order": {"agree": 21, "disagree": 0, "too_close_to_tell": 7}, "mean_difference": 0.3, "mean_absolute_difference_as_percent_of_the_mean_size": 2.7, "mean_absolute_difference_in_changes_between_members_as_percent_of_their_mean_size": 8.9}}}]}